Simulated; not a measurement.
{"material": "amorphous Zn₀.₈Tm₀.₂O₀.₉₄N₀.₁ on GaN", "family": "amorphous insulators on GaN and silicon carbide", "design": {"channel": "GaN", "host": "Zn", "guest": "Tm", "share": 0.2, "nitrogen": 0.1}, "what": "one periodic stack of amorphous Zn₀.₈Tm₀.₂O₀.₉₄N₀.₁ and GaN(0001), with two interfaces", "formula": "Ga120Tm13Zn52H18N127O70", "method": "Quenched from the melt with the learned potential PET-MAD, and partly relaxed in r²SCAN (our DFT code) with the channel's inner planes held. The barriers use this stack's line-up, HSE06 edges for the channel, and dielectric-dependent PBE0 edges for the vibrating glass. The channel is two mirrored halves, whose backs are capped with hydrogen and face each other across a gap.", "check_against_measurements": {"summary": "Barriers for holes were compared with 18 photoemission values from three groups, mostly of simple oxides on GaN. A change of insulator within one group's values was 0.63 eV off, against 1.03 eV for predicting no change, but among the metal oxides alone it was hardly better than predicting no change. Barriers for electrons failed the same check (1.6 eV off, no better than no change), and oxynitrides, the interface's own dipole and the other properties are unchecked.", "properties": {"barrier for holes": {"bar": "missed, with an error in a change of 0.63 eV, where 0.5 was allowed and predicting no change gives 1.03", "least_change_taken_as_resolved": "0.65 eV"}}, "failed": {"barrier for electrons": "an error in a change of 1.63 eV, against a bar of 0.50 and 1.60 for predicting no change"}}, "known_limit": "Against 12 measured cases on GaN and SiC, ten of this method's conduction edges were within about 0.8 eV, as often high as low. MgO's was about 3 eV too low, and that of an oxide of Al and Ti 1.5 eV too high. So a change in the barrier for electrons between insulators was no better than predicting none. Where our DFT code holds a lanthanide's 4f shell in the core, it uses pslibrary's PAW files with an added f projector. That projector was set by agreement with VASP, so a repeat in VASP isn't wholly independent.", "caveats": ["The learned potential treated Tm as Lu. DFT has Tm with its 4f shell in the core, so the edges leave out any 4f levels.", "By our own rule, a cell is partly crystallised if its cations' strongest Bragg peak is over half a perfect crystal's. Glassy ones have 0.15 to 0.4 of it, and some lie between.", "The hybrid's gaps of these glasses can miss those of real films by about 2 eV either way. Silica's is 9.9 eV against a measured 8.9 (Afanas'ev and Stesmans, 2000), and MgO's barriers on GaN are 2.3 eV for holes and 0.1 for electrons, against a measured 1.2 and 2.8 (Supardan and colleagues, 2019)."], "against_photoemission": "This very pair wasn't compared. In the check's ZnO on GaN, the barrier for holes is 0.71 eV below one group's measured value. Nitrogen moves the valence edge, and this design may miss by another amount.", "quench_ps": 13.8, "partly_crystallised": false, "strongest_bragg_peak_of_the_cations": 0.282, "barriers_ev": {"electrons": -0.422, "holes": 0.299}, "r2scan_gap_at_one_k_point_ev": 1.714, "largest_force_left_ev_angstrom": 0.075, "structure_from_learned_potential": {"lattice_angstrom": [[9.567, 5.524, 0.0], [-9.567, 5.524, 0.0], [0.0, 0.0, 48.958]], "sites_fractional": [["Ga", 0.9963, 0.4958, 0.573], ["Ga", 0.1653, 0.8315, 0.5715], ["Ga", 0.9973, 0.9976, 0.5732], ["Ga", 0.1672, 0.3316, 0.5748], ["Ga", 0.3324, 0.6671, 0.5718], ["Ga", 0.3336, 0.1649, 0.5751], ["Ga", 0.498, 0.4997, 0.5731], ["Ga", 0.6655, 0.8314, 0.572], ["Ga", 0.5006, 0.0028, 0.5715], ["Ga", 0.667, 0.3365, 0.5729], ["Ga", 0.8289, 0.6647, 0.5737], ["Ga", 0.833, 0.1658, 0.5734], ["N", 0.1633, 0.6628, 0.5598], ["N", 0.3319, 0.9993, 0.5595], ["N", 0.1656, 0.1651, 0.5611], ["N", 0.3304, 0.4982, 0.5604], ["N", 0.4995, 0.834, 0.5596], ["N", 0.4983, 0.3325, 0.5603], ["N", 0.6646, 0.6647, 0.5597], ["N", 0.8325, 0.9996, 0.56], ["N", 0.6689, 0.17, 0.56], ["N", 0.8335, 0.5015, 0.56], ["N", 0.9965, 0.8312, 0.5603], ["N", 0.001, 0.3314, 0.5607], ["Ga", 0.1661, 0.6659, 0.5198], ["Ga", 0.3332, 0.0007, 0.5199], ["Ga", 0.167, 0.1667, 0.5208], ["Ga", 0.3327, 0.4991, 0.5203], ["Ga", 0.5, 0.8335, 0.5197], ["Ga", 0.4995, 0.3329, 0.5204], ["Ga", 0.6664, 0.666, 0.5199], ["Ga", 0.8335, 0.0003, 0.5201], ["Ga", 0.6675, 0.1676, 0.52], ["Ga", 0.8334, 0.5004, 0.5201], ["Ga", 0.9991, 0.833, 0.5201], ["Ga", 0.0006, 0.333, 0.5205], ["N", 0.0, 0.5, 0.507], ["N", 0.1667, 0.8333, 0.507], ["N", 0.0, 0.0, 0.507], ["N", 0.1667, 0.3333, 0.507], ["N", 0.3333, 0.6667, 0.507], ["N", 0.3333, 0.1667, 0.507], ["N", 0.5, 0.5, 0.507], ["N", 0.6667, 0.8333, 0.507], ["N", 0.5, 0.0, 0.507], ["N", 0.6667, 0.3333, 0.507], ["N", 0.8333, 0.6667, 0.507], ["N", 0.8333, 0.1667, 0.507], ["Ga", 0.0, 0.5, 0.467], ["Ga", 0.1667, 0.8333, 0.467], ["Ga", 0.0, 0.0, 0.467], ["Ga", 0.1667, 0.3333, 0.467], ["Ga", 0.3333, 0.6667, 0.467], ["Ga", 0.3333, 0.1667, 0.467], ["Ga", 0.5, 0.5, 0.467], ["Ga", 0.6667, 0.8333, 0.467], ["Ga", 0.5, 0.0, 0.467], ["Ga", 0.6667, 0.3333, 0.467], ["Ga", 0.8333, 0.6667, 0.467], ["Ga", 0.8333, 0.1667, 0.467], ["N", 0.1667, 0.6667, 0.4539], ["N", 0.3333, 1.0, 0.4539], ["N", 0.1667, 0.1667, 0.4539], ["N", 0.3333, 0.5, 0.4539], ["N", 0.5, 0.8333, 0.4539], ["N", 0.5, 0.3333, 0.4539], ["N", 0.6667, 0.6667, 0.4539], ["N", 0.8333, 1.0, 0.4539], ["N", 0.6667, 0.1667, 0.4539], ["N", 0.8333, 0.5, 0.4539], ["N", 0.0, 0.8333, 0.4539], ["N", 1.0, 0.3333, 0.4539], ["Ga", 0.1667, 0.6667, 0.414], ["Ga", 0.3333, 1.0, 0.414], ["Ga", 0.1667, 0.1667, 0.414], ["Ga", 0.3333, 0.5, 0.414], ["Ga", 0.5, 0.8333, 0.414], ["Ga", 0.5, 0.3333, 0.414], ["Ga", 0.6667, 0.6667, 0.414], ["Ga", 0.8333, 1.0, 0.414], ["Ga", 0.6667, 0.1667, 0.414], ["Ga", 0.8333, 0.5, 0.414], ["Ga", 0.0, 0.8333, 0.414], ["Ga", 1.0, 0.3333, 0.414], ["N", 0.0, 0.5, 0.4009], ["N", 0.1667, 0.8333, 0.4009], ["N", 0.0, 0.0, 0.4009], ["N", 0.1667, 0.3333, 0.4009], ["N", 0.3333, 0.6667, 0.4009], ["N", 0.3333, 0.1667, 0.4009], ["N", 0.5, 0.5, 0.4009], ["N", 0.6667, 0.8333, 0.4009], ["N", 0.5, 0.0, 0.4009], ["N", 0.6667, 0.3333, 0.4009], ["N", 0.8333, 0.6667, 0.4009], ["N", 0.8333, 0.1667, 0.4009], ["Ga", 0.0, 0.5, 0.3609], ["Ga", 0.1667, 0.8333, 0.3609], ["Ga", 0.0, 0.0, 0.3609], ["Ga", 0.1667, 0.3333, 0.3609], ["Ga", 0.3333, 0.6667, 0.3609], ["Ga", 0.3333, 0.1667, 0.3609], ["Ga", 0.5, 0.5, 0.3609], ["Ga", 0.6667, 0.8333, 0.3609], ["Ga", 0.5, 0.0, 0.3609], ["Ga", 0.6667, 0.3333, 0.3609], ["Ga", 0.8333, 0.6667, 0.3609], ["Ga", 0.8333, 0.1667, 0.3609], ["N", 0.1667, 0.6667, 0.3478], ["N", 0.3333, 1.0, 0.3478], ["N", 0.1667, 0.1667, 0.3478], ["N", 0.3333, 0.5, 0.3478], ["N", 0.5, 0.8333, 0.3478], ["N", 0.5, 0.3333, 0.3478], ["N", 0.6667, 0.6667, 0.3478], ["N", 0.8333, 1.0, 0.3478], ["N", 0.6667, 0.1667, 0.3478], ["N", 0.8333, 0.5, 0.3478], ["N", 0.0, 0.8333, 0.3478], ["N", 1.0, 0.3333, 0.3478], ["H", 0.3333, 1.0, 0.327], ["H", 0.1667, 0.1667, 0.327], ["H", 0.3333, 0.5, 0.327], ["H", 0.5, 0.8333, 0.327], ["H", 0.6667, 0.6667, 0.327], ["H", 0.6667, 0.1667, 0.327], ["H", 0.8333, 0.5, 0.327], ["H", 0.0, 0.8333, 0.327], ["H", 1.0, 0.3333, 0.327], ["Ga", 0.0035, 0.5025, 0.0005], ["Ga", 0.1683, 0.8321, 0.9998], ["Ga", 0.9994, 0.0008, 0.0016], ["Ga", 0.1681, 0.3364, 0.9998], ["Ga", 0.3363, 0.67, 0.9978], ["Ga", 0.3321, 0.1613, 0.0009], ["Ga", 0.4997, 0.5023, 0.0012], ["Ga", 0.6698, 0.8365, 0.0012], ["Ga", 0.4989, 0.9982, 0.9989], ["Ga", 0.6669, 0.334, 0.0007], ["Ga", 0.8333, 0.6717, 0.9983], ["Ga", 0.8356, 0.169, 0.0007], ["N", 0.1704, 0.6672, 0.0128], ["N", 0.3348, 0.998, 0.0135], ["N", 0.1683, 0.1693, 0.013], ["N", 0.3328, 0.5027, 0.0128], ["N", 0.5009, 0.8344, 0.0127], ["N", 0.4992, 0.3327, 0.0129], ["N", 0.6676, 0.668, 0.0134], ["N", 0.8345, 0.0031, 0.0141], ["N", 0.6657, 0.1664, 0.0125], ["N", 0.8337, 0.5028, 0.0125], ["N", 0.0007, 0.8335, 0.0131], ["N", 0.002, 0.3349, 0.0133], ["Ga", 0.1678, 0.6669, 0.0527], ["Ga", 0.3337, 0.9994, 0.0531], ["Ga", 0.1671, 0.1674, 0.053], ["Ga", 0.333, 0.5009, 0.0528], ["Ga", 0.4996, 0.8332, 0.0526], ["Ga", 0.5, 0.3332, 0.053], ["Ga", 0.6675, 0.667, 0.0531], ["Ga", 0.8334, 0.0004, 0.0535], ["Ga", 0.6661, 0.1661, 0.0528], ["Ga", 0.8336, 0.5009, 0.0526], ["Ga", 0.0, 0.8327, 0.0529], ["Ga", 0.0005, 0.3336, 0.0531], ["N", 0.0, 0.5, 0.0661], ["N", 0.1667, 0.8333, 0.0661], ["N", 0.0, 0.0, 0.0661], ["N", 0.1667, 0.3333, 0.0661], ["N", 0.3333, 0.6667, 0.0661], ["N", 0.3333, 0.1667, 0.0661], ["N", 0.5, 0.5, 0.0661], ["N", 0.6667, 0.8333, 0.0661], ["N", 0.5, 0.0, 0.0661], ["N", 0.6667, 0.3333, 0.0661], ["N", 0.8333, 0.6667, 0.0661], ["N", 0.8333, 0.1667, 0.0661], ["Ga", 0.0, 0.5, 0.1061], ["Ga", 0.1667, 0.8333, 0.1061], ["Ga", 0.0, 0.0, 0.1061], ["Ga", 0.1667, 0.3333, 0.1061], ["Ga", 0.3333, 0.6667, 0.1061], ["Ga", 0.3333, 0.1667, 0.1061], ["Ga", 0.5, 0.5, 0.1061], ["Ga", 0.6667, 0.8333, 0.1061], ["Ga", 0.5, 0.0, 0.1061], ["Ga", 0.6667, 0.3333, 0.1061], ["Ga", 0.8333, 0.6667, 0.1061], ["Ga", 0.8333, 0.1667, 0.1061], ["N", 0.1667, 0.6667, 0.1192], ["N", 0.3333, 1.0, 0.1192], ["N", 0.1667, 0.1667, 0.1192], ["N", 0.3333, 0.5, 0.1192], ["N", 0.5, 0.8333, 0.1192], ["N", 0.5, 0.3333, 0.1192], ["N", 0.6667, 0.6667, 0.1192], ["N", 0.8333, 1.0, 0.1192], ["N", 0.6667, 0.1667, 0.1192], ["N", 0.8333, 0.5, 0.1192], ["N", 0.0, 0.8333, 0.1192], ["N", 1.0, 0.3333, 0.1192], ["Ga", 0.1667, 0.6667, 0.1591], ["Ga", 0.3333, 1.0, 0.1591], ["Ga", 0.1667, 0.1667, 0.1591], ["Ga", 0.3333, 0.5, 0.1591], ["Ga", 0.5, 0.8333, 0.1591], ["Ga", 0.5, 0.3333, 0.1591], ["Ga", 0.6667, 0.6667, 0.1591], ["Ga", 0.8333, 1.0, 0.1591], ["Ga", 0.6667, 0.1667, 0.1591], ["Ga", 0.8333, 0.5, 0.1591], ["Ga", 0.0, 0.8333, 0.1591], ["Ga", 1.0, 0.3333, 0.1591], ["N", 0.0, 0.5, 0.1722], ["N", 0.1667, 0.8333, 0.1722], ["N", 0.0, 0.0, 0.1722], ["N", 0.1667, 0.3333, 0.1722], ["N", 0.3333, 0.6667, 0.1722], ["N", 0.3333, 0.1667, 0.1722], ["N", 0.5, 0.5, 0.1722], ["N", 0.6667, 0.8333, 0.1722], ["N", 0.5, 0.0, 0.1722], ["N", 0.6667, 0.3333, 0.1722], ["N", 0.8333, 0.6667, 0.1722], ["N", 0.8333, 0.1667, 0.1722], ["Ga", 0.0, 0.5, 0.2122], ["Ga", 0.1667, 0.8333, 0.2122], ["Ga", 0.0, 0.0, 0.2122], ["Ga", 0.1667, 0.3333, 0.2122], ["Ga", 0.3333, 0.6667, 0.2122], ["Ga", 0.3333, 0.1667, 0.2122], ["Ga", 0.5, 0.5, 0.2122], ["Ga", 0.6667, 0.8333, 0.2122], ["Ga", 0.5, 0.0, 0.2122], ["Ga", 0.6667, 0.3333, 0.2122], ["Ga", 0.8333, 0.6667, 0.2122], ["Ga", 0.8333, 0.1667, 0.2122], ["N", 0.1667, 0.6667, 0.2253], ["N", 0.3333, 1.0, 0.2253], ["N", 0.1667, 0.1667, 0.2253], ["N", 0.3333, 0.5, 0.2253], ["N", 0.5, 0.8333, 0.2253], ["N", 0.5, 0.3333, 0.2253], ["N", 0.6667, 0.6667, 0.2253], ["N", 0.8333, 1.0, 0.2253], ["N", 0.6667, 0.1667, 0.2253], ["N", 0.8333, 0.5, 0.2253], ["N", 0.0, 0.8333, 0.2253], ["N", 1.0, 0.3333, 0.2253], ["H", 0.3333, 1.0, 0.2461], ["H", 0.1667, 0.1667, 0.2461], ["H", 0.3333, 0.5, 0.2461], ["H", 0.5, 0.8333, 0.2461], ["H", 0.6667, 0.6667, 0.2461], ["H", 0.6667, 0.1667, 0.2461], ["H", 0.8333, 0.5, 0.2461], ["H", 0.0, 0.8333, 0.2461], ["H", 1.0, 0.3333, 0.2461], ["Zn", 0.009, 0.8368, 0.9483], ["O", 0.9365, 0.5738, 0.7647], ["Zn", 0.9426, 0.9995, 0.7461], ["O", 0.7314, 0.2708, 0.6619], ["Zn", 0.1134, 0.5842, 0.7753], ["Zn", 0.4916, 0.9668, 0.6847], ["O", 0.6744, 0.9856, 0.9184], ["O", 0.4933, 0.3753, 0.7415], ["Tm", 0.3336, 0.9278, 0.7373], ["N", 0.8325, 0.6769, 0.9582], ["Tm", 0.482, 0.3006, 0.8893], ["O", 0.8811, 0.6589, 0.8197], ["Zn", 0.7912, 0.5172, 0.7912], ["O", 0.9805, 0.6184, 0.8823], ["O", 0.4723, 0.6118, 0.66], ["O", 0.9957, 0.8864, 0.7661], ["Zn", 0.9896, 0.7433, 0.7436], ["O", 0.7733, 0.8004, 0.6628], ["Zn", 0.3305, 0.9917, 0.6264], ["O", 0.8546, 0.3054, 0.9128], ["Zn", 0.0097, 0.2863, 0.8902], ["Zn", 0.4954, 0.3342, 0.6261], ["Tm", 0.8299, 0.6534, 0.8609], ["Zn", 0.8409, 0.4395, 0.8933], ["Zn", 0.0095, 0.3346, 0.6324], ["Zn", 0.4859, 0.3276, 0.9504], ["Zn", 0.7477, 0.0285, 0.8831], ["O", 0.6868, 0.4521, 0.8791], ["O", 0.839, 0.8397, 0.878], ["O", 0.8408, 0.1762, 0.9628], ["O", 0.1705, 0.3287, 0.614], ["O", 0.5278, 0.9472, 0.7535], ["O", 0.5079, 0.0116, 0.6095], ["O", 0.5421, 0.8061, 0.7949], ["O", 0.6625, 0.8272, 0.6098], ["Zn", 0.8411, 0.5105, 0.6308], ["O", 0.5474, 0.3975, 0.6639], ["O", 0.6118, 0.6222, 0.8491], ["Zn", 0.2205, 0.9097, 0.863], ["O", 0.3324, 0.6764, 0.6101], ["Zn", 0.1526, 0.6545, 0.6267], ["N", 0.9011, 0.1601, 0.8603], ["O", 0.6084, 0.938, 0.6555], ["O", 0.8193, 0.9042, 0.8156], ["O", 0.1656, 0.527, 0.6556], ["Zn", 0.7905, 0.1614, 0.6815], ["Tm", 0.6675, 0.1642, 0.9366], ["O", 0.3656, 0.9409, 0.8355], ["N", 0.4437, 0.1021, 0.7035], ["Zn", 0.1789, 0.3568, 0.7859], ["Zn", 0.6698, 0.1773, 0.6264], ["Zn", 0.0006, 0.82, 0.6275], ["O", 0.1333, 0.8286, 0.7128], ["O", 0.8322, 0.1634, 0.6117], ["O", 0.5764, 0.681, 0.7265], ["O", 0.0314, 0.3951, 0.7889], ["O", 0.9876, 0.4847, 0.6114], ["Zn", 0.1256, 0.4147, 0.6918], ["O", 0.1516, 0.4659, 0.9071], ["Zn", 0.7298, 0.9689, 0.7881], ["Zn", 0.8407, 0.0154, 0.944], ["O", 0.4981, 0.9918, 0.9605], ["Zn", 0.3285, 0.393, 0.7321], ["O", 0.3951, 0.2802, 0.8514], ["O", 0.856, 0.0914, 0.7615], ["O", 0.5392, 0.669, 0.9171], ["Zn", 0.3254, 0.5164, 0.6311], ["O", 0.1622, 0.8227, 0.6094], ["Zn", 0.4318, 0.8729, 0.8674], ["Tm", 0.4416, 0.7188, 0.7533], ["Tm", 0.9379, 0.8012, 0.6875], ["O", 0.38, 0.7814, 0.7088], ["O", 0.4965, 0.5004, 0.9633], ["Tm", 0.4617, 0.9692, 0.7965], ["O", 0.6748, 0.3486, 0.6112], ["O", 0.1092, 0.0009, 0.8531], ["O", 0.358, 0.6784, 0.96], ["Zn", 0.0158, 0.9785, 0.8931], ["Zn", 0.2351, 0.159, 0.831], ["O", 0.1715, 0.8352, 0.9627], ["Zn", 0.5692, 0.2561, 0.6802], ["Zn", 0.9202, 0.8187, 0.8], ["O", 0.4927, 0.5021, 0.611], ["O", 0.6017, 0.4094, 0.7997], ["O", 0.4068, 0.0951, 0.769], ["O", 0.1168, 0.0139, 0.6624], ["Zn", 0.6442, 0.5539, 0.73], ["O", 0.8199, 0.6619, 0.6121], ["O", 0.6908, 0.1259, 0.8025], ["Zn", 0.8422, 0.5147, 0.9529], ["Zn", 0.7012, 0.0871, 0.7368], ["Tm", 0.3365, 0.513, 0.9338], ["O", 0.6889, 0.0006, 0.7031], ["O", 0.9962, 0.1269, 0.913], ["Zn", 0.8522, 0.2764, 0.7724], ["Tm", 0.1692, 0.1653, 0.9399], ["Zn", 0.2694, 0.0233, 0.6826], ["O", 0.3622, 0.334, 0.9186], ["O", 0.5973, 0.8709, 0.8603], ["Zn", 0.0838, 0.1421, 0.6883], ["N", 0.3371, 0.1609, 0.6139], ["Zn", 0.0024, 0.35, 0.9442], ["Tm", 0.3196, 0.9584, 0.932], ["Tm", 0.819, 0.9873, 0.637], ["O", 0.9957, 0.4975, 0.9628], ["O", 0.314, 0.8896, 0.66], ["O", 0.9935, 0.6837, 0.6568], ["Zn", 0.1559, 0.6392, 0.8962], ["O", 0.8296, 0.6269, 0.717], ["Zn", 0.4311, 0.2791, 0.7801], ["N", 0.2875, 0.8342, 0.8928], ["O", 0.4957, 0.1499, 0.9126], ["Zn", 0.4954, 0.8377, 0.625], ["O", 0.9639, 0.9803, 0.7093], ["O", 0.257, 0.2494, 0.7973], ["O", 0.9874, 0.986, 0.612], ["O", 0.3319, 0.1506, 0.963], ["N", 0.7435, 0.2808, 0.7412], ["O", 0.6862, 0.8456, 0.9635], ["Zn", 0.6647, 0.6698, 0.9461], ["Zn", 0.5486, 0.2276, 0.7372], ["O", 0.6635, 0.3363, 0.9612], ["Zn", 0.6135, 0.7672, 0.8271], ["O", 0.9968, 0.0045, 0.9638], ["Tm", 0.179, 0.6953, 0.6852], ["Zn", 0.9251, 0.0029, 0.8469], ["O", 0.1395, 0.9742, 0.919], ["Zn", 0.5355, 0.4404, 0.8327], ["Zn", 0.4027, 0.4248, 0.6766], ["Zn", 0.6231, 0.7351, 0.8831], ["Zn", 0.6474, 0.66, 0.6319], ["Zn", 0.8032, 0.1713, 0.8316], ["Tm", 0.5955, 0.7823, 0.6882], ["O", 0.168, 0.3422, 0.961], ["Zn", 0.8772, 0.4597, 0.7268], ["O", 0.3033, 0.4975, 0.76], ["N", 0.236, 0.3295, 0.6975], ["O", 0.2712, 0.7632, 0.7692], ["O", 0.0516, 0.5134, 0.7096], ["Zn", 0.5271, 0.8339, 0.9432], ["O", 0.9582, 0.1864, 0.6627], ["Zn", 0.1665, 0.1441, 0.6278]]}, "structure_after_r2scan": {"lattice_angstrom": [[9.567, 5.524, 0.0], [-9.567, 5.524, 0.0], [0.0, 0.0, 48.958]], "sites_fractional": [["Ga", 0.9965, 0.4962, 0.5726], ["Ga", 0.1646, 0.8314, 0.5711], ["Ga", 0.9968, 0.998, 0.573], ["Ga", 0.1672, 0.3314, 0.5745], ["Ga", 0.3324, 0.6674, 0.5719], ["Ga", 0.334, 0.1647, 0.5752], ["Ga", 0.4984, 0.5, 0.5733], ["Ga", 0.6656, 0.8316, 0.5724], ["Ga", 0.5008, 0.0029, 0.5718], ["Ga", 0.6679, 0.3374, 0.5732], ["Ga", 0.8295, 0.666, 0.5737], ["Ga", 0.8329, 0.1657, 0.5737], ["N", 0.1637, 0.6632, 0.5595], ["N", 0.3324, 0.9994, 0.5595], ["N", 0.1661, 0.165, 0.5609], ["N", 0.3309, 0.4987, 0.5603], ["N", 0.4998, 0.8343, 0.5596], ["N", 0.4989, 0.3328, 0.5604], ["N", 0.6647, 0.6653, 0.5597], ["N", 0.8318, 0.9997, 0.56], ["N", 0.6691, 0.1705, 0.5602], ["N", 0.8335, 0.5022, 0.5599], ["N", 0.9965, 0.8319, 0.56], ["N", 0.0006, 0.3309, 0.5606], ["Ga", 0.1662, 0.666, 0.5198], ["Ga", 0.3334, 0.0008, 0.52], ["Ga", 0.1671, 0.1667, 0.5208], ["Ga", 0.3328, 0.4993, 0.5203], ["Ga", 0.5002, 0.8336, 0.5199], ["Ga", 0.4996, 0.333, 0.5206], ["Ga", 0.6665, 0.6662, 0.5201], ["Ga", 0.8333, 0.0003, 0.5202], ["Ga", 0.6675, 0.1677, 0.5202], ["Ga", 0.8332, 0.5005, 0.5202], ["Ga", 0.9989, 0.833, 0.5201], ["Ga", 0.0005, 0.3328, 0.5205], ["N", 0.0, 0.5, 0.507], ["N", 0.1667, 0.8333, 0.507], ["N", 0.0, 0.0, 0.507], ["N", 0.1667, 0.3333, 0.507], ["N", 0.3333, 0.6667, 0.507], ["N", 0.3333, 0.1667, 0.507], ["N", 0.5, 0.5, 0.507], ["N", 0.6667, 0.8333, 0.507], ["N", 0.5, 0.0, 0.507], ["N", 0.6667, 0.3333, 0.507], ["N", 0.8333, 0.6667, 0.507], ["N", 0.8333, 0.1667, 0.507], ["Ga", 0.0, 0.5, 0.467], ["Ga", 0.1667, 0.8333, 0.467], ["Ga", 0.0, 0.0, 0.467], ["Ga", 0.1667, 0.3333, 0.467], ["Ga", 0.3333, 0.6667, 0.467], ["Ga", 0.3333, 0.1667, 0.467], ["Ga", 0.5, 0.5, 0.467], ["Ga", 0.6667, 0.8333, 0.467], ["Ga", 0.5, 0.0, 0.467], ["Ga", 0.6667, 0.3333, 0.467], ["Ga", 0.8333, 0.6667, 0.467], ["Ga", 0.8333, 0.1667, 0.467], ["N", 0.1667, 0.6667, 0.4539], ["N", 0.3333, 1.0, 0.4539], ["N", 0.1667, 0.1667, 0.4539], ["N", 0.3333, 0.5, 0.4539], ["N", 0.5, 0.8333, 0.4539], ["N", 0.5, 0.3333, 0.4539], ["N", 0.6667, 0.6667, 0.4539], ["N", 0.8333, 1.0, 0.4539], ["N", 0.6667, 0.1667, 0.4539], ["N", 0.8333, 0.5, 0.4539], ["N", 0.0, 0.8333, 0.4539], ["N", 1.0, 0.3333, 0.4539], ["Ga", 0.1667, 0.6667, 0.414], ["Ga", 0.3333, 1.0, 0.414], ["Ga", 0.1667, 0.1667, 0.414], ["Ga", 0.3333, 0.5, 0.414], ["Ga", 0.5, 0.8333, 0.414], ["Ga", 0.5, 0.3333, 0.414], ["Ga", 0.6667, 0.6667, 0.414], ["Ga", 0.8333, 1.0, 0.414], ["Ga", 0.6667, 0.1667, 0.414], ["Ga", 0.8333, 0.5, 0.414], ["Ga", 0.0, 0.8333, 0.414], ["Ga", 1.0, 0.3333, 0.414], ["N", 0.0, 0.5, 0.4009], ["N", 0.1667, 0.8333, 0.4009], ["N", 0.0, 0.0, 0.4009], ["N", 0.1667, 0.3333, 0.4009], ["N", 0.3333, 0.6667, 0.4009], ["N", 0.3333, 0.1667, 0.4009], ["N", 0.5, 0.5, 0.4009], ["N", 0.6667, 0.8333, 0.4009], ["N", 0.5, 0.0, 0.4009], ["N", 0.6667, 0.3333, 0.4009], ["N", 0.8333, 0.6667, 0.4009], ["N", 0.8333, 0.1667, 0.4009], ["Ga", 0.0, 0.5, 0.3609], ["Ga", 0.1667, 0.8333, 0.3609], ["Ga", 0.0, 0.0, 0.3609], ["Ga", 0.1667, 0.3333, 0.3609], ["Ga", 0.3333, 0.6667, 0.3609], ["Ga", 0.3333, 0.1667, 0.3609], ["Ga", 0.5, 0.5, 0.3609], ["Ga", 0.6667, 0.8333, 0.3609], ["Ga", 0.5, 0.0, 0.3609], ["Ga", 0.6667, 0.3333, 0.3609], ["Ga", 0.8333, 0.6667, 0.3609], ["Ga", 0.8333, 0.1667, 0.3609], ["N", 0.1667, 0.6667, 0.3478], ["N", 0.3333, 1.0, 0.3478], ["N", 0.1667, 0.1667, 0.3478], ["N", 0.3333, 0.5, 0.3478], ["N", 0.5, 0.8333, 0.3478], ["N", 0.5, 0.3333, 0.3478], ["N", 0.6667, 0.6667, 0.3478], ["N", 0.8333, 1.0, 0.3478], ["N", 0.6667, 0.1667, 0.3478], ["N", 0.8333, 0.5, 0.3478], ["N", 0.0, 0.8333, 0.3478], ["N", 1.0, 0.3333, 0.3478], ["H", 0.3333, 1.0, 0.327], ["H", 0.1667, 0.1667, 0.327], ["H", 0.3333, 0.5, 0.327], ["H", 0.5, 0.8333, 0.327], ["H", 0.6667, 0.6667, 0.327], ["H", 0.6667, 0.1667, 0.327], ["H", 0.8333, 0.5, 0.327], ["H", 0.0, 0.8333, 0.327], ["H", 1.0, 0.3333, 0.327], ["Ga", 0.004, 0.5022, 0.0004], ["Ga", 0.1687, 0.8322, 0.9999], ["Ga", 0.9997, 0.0008, 0.0015], ["Ga", 0.1685, 0.3364, 0.9997], ["Ga", 0.3372, 0.6702, 0.9978], ["Ga", 0.3323, 0.1611, 0.0009], ["Ga", 0.4996, 0.5015, 0.0009], ["Ga", 0.6703, 0.8365, 0.001], ["Ga", 0.4992, 0.9978, 0.9989], ["Ga", 0.6672, 0.3338, 0.0006], ["Ga", 0.8338, 0.6712, 0.9983], ["Ga", 0.8362, 0.1689, 0.0006], ["N", 0.171, 0.6671, 0.0128], ["N", 0.3354, 0.998, 0.0135], ["N", 0.1688, 0.1694, 0.013], ["N", 0.3334, 0.5025, 0.0128], ["N", 0.5018, 0.8345, 0.0128], ["N", 0.4995, 0.3325, 0.0129], ["N", 0.6678, 0.6676, 0.0132], ["N", 0.835, 0.0031, 0.0141], ["N", 0.6663, 0.1663, 0.0125], ["N", 0.8343, 0.5027, 0.0125], ["N", 0.0011, 0.8335, 0.0131], ["N", 0.0025, 0.3348, 0.0133], ["Ga", 0.1679, 0.6669, 0.0526], ["Ga", 0.3338, 0.9994, 0.0531], ["Ga", 0.1671, 0.1675, 0.053], ["Ga", 0.333, 0.5008, 0.0527], ["Ga", 0.4996, 0.8333, 0.0526], ["Ga", 0.4999, 0.3332, 0.053], ["Ga", 0.6674, 0.6669, 0.053], ["Ga", 0.8334, 0.0004, 0.0534], ["Ga", 0.6661, 0.166, 0.0527], ["Ga", 0.8336, 0.501, 0.0526], ["Ga", 0.9999, 0.8327, 0.0528], ["Ga", 0.0006, 0.3336, 0.053], ["N", 0.0, 0.5, 0.0661], ["N", 0.1667, 0.8333, 0.0661], ["N", 0.0, 0.0, 0.0661], ["N", 0.1667, 0.3333, 0.0661], ["N", 0.3333, 0.6667, 0.0661], ["N", 0.3333, 0.1667, 0.0661], ["N", 0.5, 0.5, 0.0661], ["N", 0.6667, 0.8333, 0.0661], ["N", 0.5, 0.0, 0.0661], ["N", 0.6667, 0.3333, 0.0661], ["N", 0.8333, 0.6667, 0.0661], ["N", 0.8333, 0.1667, 0.0661], ["Ga", 0.0, 0.5, 0.1061], ["Ga", 0.1667, 0.8333, 0.1061], ["Ga", 0.0, 0.0, 0.1061], ["Ga", 0.1667, 0.3333, 0.1061], ["Ga", 0.3333, 0.6667, 0.1061], ["Ga", 0.3333, 0.1667, 0.1061], ["Ga", 0.5, 0.5, 0.1061], ["Ga", 0.6667, 0.8333, 0.1061], ["Ga", 0.5, 0.0, 0.1061], ["Ga", 0.6667, 0.3333, 0.1061], ["Ga", 0.8333, 0.6667, 0.1061], ["Ga", 0.8333, 0.1667, 0.1061], ["N", 0.1667, 0.6667, 0.1192], ["N", 0.3333, 1.0, 0.1192], ["N", 0.1667, 0.1667, 0.1192], ["N", 0.3333, 0.5, 0.1192], ["N", 0.5, 0.8333, 0.1192], ["N", 0.5, 0.3333, 0.1192], ["N", 0.6667, 0.6667, 0.1192], ["N", 0.8333, 1.0, 0.1192], ["N", 0.6667, 0.1667, 0.1192], ["N", 0.8333, 0.5, 0.1192], ["N", 0.0, 0.8333, 0.1192], ["N", 1.0, 0.3333, 0.1192], ["Ga", 0.1667, 0.6667, 0.1591], ["Ga", 0.3333, 1.0, 0.1591], ["Ga", 0.1667, 0.1667, 0.1591], ["Ga", 0.3333, 0.5, 0.1591], ["Ga", 0.5, 0.8333, 0.1591], ["Ga", 0.5, 0.3333, 0.1591], ["Ga", 0.6667, 0.6667, 0.1591], ["Ga", 0.8333, 1.0, 0.1591], ["Ga", 0.6667, 0.1667, 0.1591], ["Ga", 0.8333, 0.5, 0.1591], ["Ga", 0.0, 0.8333, 0.1591], ["Ga", 1.0, 0.3333, 0.1591], ["N", 0.0, 0.5, 0.1722], ["N", 0.1667, 0.8333, 0.1722], ["N", 0.0, 0.0, 0.1722], ["N", 0.1667, 0.3333, 0.1722], ["N", 0.3333, 0.6667, 0.1722], ["N", 0.3333, 0.1667, 0.1722], ["N", 0.5, 0.5, 0.1722], ["N", 0.6667, 0.8333, 0.1722], ["N", 0.5, 0.0, 0.1722], ["N", 0.6667, 0.3333, 0.1722], ["N", 0.8333, 0.6667, 0.1722], ["N", 0.8333, 0.1667, 0.1722], ["Ga", 0.0, 0.5, 0.2122], ["Ga", 0.1667, 0.8333, 0.2122], ["Ga", 0.0, 0.0, 0.2122], ["Ga", 0.1667, 0.3333, 0.2122], ["Ga", 0.3333, 0.6667, 0.2122], ["Ga", 0.3333, 0.1667, 0.2122], ["Ga", 0.5, 0.5, 0.2122], ["Ga", 0.6667, 0.8333, 0.2122], ["Ga", 0.5, 0.0, 0.2122], ["Ga", 0.6667, 0.3333, 0.2122], ["Ga", 0.8333, 0.6667, 0.2122], ["Ga", 0.8333, 0.1667, 0.2122], ["N", 0.1667, 0.6667, 0.2253], ["N", 0.3333, 1.0, 0.2253], ["N", 0.1667, 0.1667, 0.2253], ["N", 0.3333, 0.5, 0.2253], ["N", 0.5, 0.8333, 0.2253], ["N", 0.5, 0.3333, 0.2253], ["N", 0.6667, 0.6667, 0.2253], ["N", 0.8333, 1.0, 0.2253], ["N", 0.6667, 0.1667, 0.2253], ["N", 0.8333, 0.5, 0.2253], ["N", 0.0, 0.8333, 0.2253], ["N", 1.0, 0.3333, 0.2253], ["H", 0.3333, 1.0, 0.2461], ["H", 0.1667, 0.1667, 0.2461], ["H", 0.3333, 0.5, 0.2461], ["H", 0.5, 0.8333, 0.2461], ["H", 0.6667, 0.6667, 0.2461], ["H", 0.6667, 0.1667, 0.2461], ["H", 0.8333, 0.5, 0.2461], ["H", 0.0, 0.8333, 0.2461], ["H", 1.0, 0.3333, 0.2461], ["Zn", 0.0088, 0.8363, 0.9483], ["O", 0.9329, 0.5593, 0.7636], ["Zn", 0.9349, 0.9897, 0.7443], ["O", 0.7212, 0.256, 0.6632], ["Zn", 0.1087, 0.5701, 0.7749], ["Zn", 0.481, 0.9584, 0.6821], ["O", 0.6744, 0.9858, 0.918], ["O", 0.4819, 0.3603, 0.7403], ["Tm", 0.3277, 0.9141, 0.7367], ["N", 0.833, 0.6756, 0.9581], ["Tm", 0.4803, 0.2994, 0.8884], ["O", 0.8695, 0.642, 0.8185], ["Zn", 0.7844, 0.5023, 0.7891], ["O", 0.9845, 0.6134, 0.8802], ["O", 0.4688, 0.6087, 0.6599], ["O", 0.9795, 0.8683, 0.7646], ["Zn", 0.9821, 0.7279, 0.7427], ["O", 0.7693, 0.7938, 0.6628], ["Zn", 0.3283, 0.9883, 0.6263], ["O", 0.856, 0.3036, 0.9127], ["Zn", 0.0074, 0.2815, 0.8901], ["Zn", 0.4959, 0.3337, 0.6264], ["Tm", 0.8287, 0.648, 0.8601], ["Zn", 0.8453, 0.4405, 0.8937], ["Zn", 0.0081, 0.3338, 0.6312], ["Zn", 0.4864, 0.3244, 0.9497], ["Zn", 0.7492, 0.0234, 0.8828], ["O", 0.6886, 0.4521, 0.8809], ["O", 0.8378, 0.834, 0.8776], ["O", 0.8416, 0.1753, 0.9628], ["O", 0.1695, 0.3265, 0.6133], ["O", 0.5217, 0.9344, 0.7531], ["O", 0.5082, 0.0112, 0.6097], ["O", 0.5417, 0.8003, 0.795], ["O", 0.6625, 0.829, 0.6101], ["Zn", 0.8442, 0.5154, 0.6304], ["O", 0.5481, 0.3961, 0.6641], ["O", 0.6086, 0.6141, 0.849], ["Zn", 0.2206, 0.9045, 0.8627], ["O", 0.3317, 0.6765, 0.61], ["Zn", 0.1513, 0.6561, 0.6266], ["N", 0.9037, 0.1555, 0.8599], ["O", 0.6055, 0.9337, 0.6567], ["O", 0.818, 0.8947, 0.8155], ["O", 0.1606, 0.5162, 0.6541], ["Zn", 0.7847, 0.1527, 0.6827], ["Tm", 0.6686, 0.1642, 0.9365], ["O", 0.3643, 0.9342, 0.8351], ["N", 0.4334, 0.0863, 0.7022], ["Zn", 0.1673, 0.3402, 0.7853], ["Zn", 0.6701, 0.1781, 0.6267], ["Zn", 0.0044, 0.8253, 0.628], ["O", 0.1271, 0.809, 0.7118], ["O", 0.832, 0.1626, 0.612], ["O", 0.5717, 0.6685, 0.7272], ["O", 0.0226, 0.3822, 0.7896], ["O", 0.988, 0.4856, 0.6107], ["Zn", 0.1029, 0.3843, 0.6878], ["O", 0.151, 0.4614, 0.9069], ["Zn", 0.7321, 0.9618, 0.788], ["Zn", 0.841, 0.0139, 0.9439], ["O", 0.4989, 0.991, 0.9605], ["Zn", 0.3172, 0.3817, 0.7309], ["O", 0.397, 0.2757, 0.8497], ["O", 0.8561, 0.0845, 0.7615], ["O", 0.54, 0.6685, 0.9171], ["Zn", 0.3234, 0.515, 0.6308], ["O", 0.16, 0.8229, 0.6088], ["Zn", 0.4321, 0.8664, 0.8666], ["Tm", 0.4385, 0.706, 0.7546], ["Tm", 0.9293, 0.7813, 0.6868], ["O", 0.3822, 0.7729, 0.7076], ["O", 0.496, 0.4969, 0.9631], ["Tm", 0.4634, 0.9652, 0.7959], ["O", 0.6771, 0.3504, 0.6115], ["O", 0.1088, 0.9943, 0.8532], ["O", 0.3603, 0.6772, 0.9603], ["Zn", 0.0125, 0.9718, 0.8931], ["Zn", 0.2332, 0.1498, 0.8304], ["O", 0.1714, 0.835, 0.963], ["Zn", 0.5595, 0.2484, 0.6804], ["Zn", 0.9118, 0.8033, 0.7989], ["O", 0.4931, 0.5016, 0.611], ["O", 0.594, 0.4038, 0.7975], ["O", 0.4017, 0.0841, 0.768], ["O", 0.1066, 0.994, 0.6602], ["Zn", 0.636, 0.5379, 0.7295], ["O", 0.8222, 0.667, 0.612], ["O", 0.6915, 0.1196, 0.8023], ["Zn", 0.8423, 0.5129, 0.9525], ["Zn", 0.6952, 0.0741, 0.7364], ["Tm", 0.3372, 0.5124, 0.9336], ["O", 0.7124, 0.991, 0.7042], ["O", 0.9929, 0.1211, 0.9129], ["Zn", 0.8452, 0.2676, 0.7717], ["Tm", 0.1693, 0.164, 0.9394], ["Zn", 0.2561, 0.0023, 0.6818], ["O", 0.3604, 0.3325, 0.9182], ["O", 0.5984, 0.8649, 0.8604], ["Zn", 0.0851, 0.1283, 0.6876], ["N", 0.3374, 0.1594, 0.614], ["Zn", 0.0044, 0.3495, 0.9439], ["Tm", 0.3199, 0.9558, 0.932], ["Tm", 0.8191, 0.9851, 0.6381], ["O", 0.9951, 0.4947, 0.9628], ["O", 0.3027, 0.8706, 0.6584], ["O", 0.9904, 0.6723, 0.6559], ["Zn", 0.1583, 0.6349, 0.895], ["O", 0.8208, 0.6091, 0.7162], ["Zn", 0.4225, 0.2685, 0.7785], ["N", 0.2896, 0.8309, 0.8925], ["O", 0.4941, 0.1525, 0.9136], ["Zn", 0.4948, 0.8372, 0.6253], ["O", 0.9742, 0.9665, 0.7088], ["O", 0.2493, 0.2362, 0.7965], ["O", 0.9852, 0.989, 0.6115], ["O", 0.3309, 0.1493, 0.963], ["N", 0.7338, 0.2676, 0.7407], ["O", 0.6871, 0.8447, 0.9635], ["Zn", 0.6645, 0.6676, 0.9462], ["Zn", 0.5396, 0.2143, 0.7362], ["O", 0.6641, 0.3351, 0.9614], ["Zn", 0.6135, 0.762, 0.8272], ["O", 0.998, 0.004, 0.9639], ["Tm", 0.1776, 0.6767, 0.6852], ["Zn", 0.9259, 0.9976, 0.8463], ["O", 0.1403, 0.9724, 0.9187], ["Zn", 0.5329, 0.4374, 0.8306], ["Zn", 0.4008, 0.4227, 0.6763], ["Zn", 0.6226, 0.7286, 0.8829], ["Zn", 0.6453, 0.6587, 0.6323], ["Zn", 0.8099, 0.17, 0.8307], ["Tm", 0.5895, 0.7758, 0.6894], ["O", 0.1693, 0.3412, 0.961], ["Zn", 0.8689, 0.4443, 0.7254], ["O", 0.2929, 0.4831, 0.7597], ["N", 0.2311, 0.3178, 0.696], ["O", 0.2664, 0.7488, 0.7685], ["O", 0.0395, 0.491, 0.7074], ["Zn", 0.529, 0.833, 0.9428], ["O", 0.9586, 0.1874, 0.6634], ["Zn", 0.1656, 0.144, 0.6267]]}, "definitions": "The barrier for holes is the channel's valence edge less the insulator's, and that for electrons is the insulator's conduction edge less the channel's. By our own rule, the glass's valence edge passes over one filled level for every 20 anions, which in oxides usually puts it 0.2 to 0.7 eV under the highest, and with nitrogen can put it further. Its conduction edge passes over up to as many empty levels that are spread over fewer than ten atoms.", "run_times": ["r²SCAN and HSE06 on the channel's crystal in our DFT code (4 atoms): 11 s on 16 vCPUs (Intel Xeon).", "melt, quench and vibrations of the glass with PET-MAD, 6 runs (133 atoms): 1,304 to 1,911 s each on 4 vCPUs (Intel Xeon).", "r²SCAN relaxation of the glass in our DFT code, 6 runs (133 atoms): 238 to 992 s each on 16 vCPUs (AMD EPYC, Intel Xeon).", "levels of the glass in our DFT code, once with HSE06 and twice with dielectric-dependent PBE0, 6 runs (133 atoms): 801 to 1,155 s each on 16 vCPUs (Intel Xeon).", "melt and quench of the insulator on the channel with PET-MAD, 10 runs (310 atoms): 680 to 1,289 s each on 16 vCPUs (AMD EPYC, Intel Xeon).", "r²SCAN relaxation of the stack in our DFT code, 10 runs (400 atoms): 416 to 862 s each on 16 vCPUs (AMD EPYC, Intel Xeon)."]}